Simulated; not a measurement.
{"formula": "Cs4Pb3F10", "space_group": "I4/mmm", "property": "refractive index and optical absorption", "method": {"name": "r²SCAN by independent particles, moved to HSE06's gap, without excitons, local fields, phonons or spin–orbit coupling", "program": "dft", "known_error": "In our tests on 54 crystals with direct gaps over 1.2 eV, it missed the refractive index measured below the gap by 3% on average, while Abbe numbers were about a quarter too high, and absorption near the edge was often only half the measured."}, "notes": ["If p, d or f levels of Pb form a band edge, spin–orbit coupling mixes them, which can shrink the spread between polarisations.", "The onsets share the error of HSE06's gap. In our tests on ten halides of Tl or Pb, HSE06 without spin–orbit coupling missed the measured gap by 0.3 eV on average, either way.", "In our tests on five halides of Tl or Pb, HSE06's gap with the coupling was 0.4 to 1.0 eV narrower than the measured one.", "Coordinates of k are in the reciprocal axes of the conventional cell.", "The remaining notes are on the crystal's structure and ground state.", "Without spin–orbit coupling, the gap in r²SCAN of a halide of Tl or Pb is typically about 10% too narrow.", "With spin–orbit coupling a gap in r²SCAN is usually too narrow, so it needn't be nearer the real one than the gap without."], "caution": "Some of these results are doubtful; see the notes after them.", "values": {"refractive_index_at_long_wavelengths": 1.66, "electronic_permittivity": 2.77, "refractive_index_at_589_nm": 1.7, "refractive_index_at_589_nm_by_polarisation": {"across c": 1.7, "along c": 1.69}, "birefringence_at_long_wavelengths": 0.003, "birefringence_at_589_nm": 0.006, "abbe_number": 27, "onset_of_direct_absorption_at_1_per_μm_eV": 4.08, "onset_above_band_gap_eV": 0.01, "onset_of_direct_absorption_at_10_per_μm_eV": 4.84, "direct_absorption_at_589_nm_per_μm": 0, "efficiency_of_an_ideal_solar_cell_0.5_μm_thick_by_direct_absorption_percent": 0.0}, "structure": {"cell": {"a": 4.832, "c": 34.177}, "sites": [["Cs", "4e", 0, 0, 0.296], ["Cs", "4e", 0, 0, 0.4302], ["Pb", "2a", 0, 0, 0], ["Pb", "4e", 0, 0, 0.1423], ["F", "4c", 0, 0.5, 0], ["F", "4e", 0, 0, 0.0707], ["F", "4e", 0, 0, 0.2124], ["F", "8g", 0, 0.5, 0.1412]], "relaxed_in": "r²SCAN", "starting_structure": "a calculated one from the Alexandria database"}, "ground_state": {"method": "r²SCAN", "program": "dft", "energy_above_hull_meV_per_atom": 11, "magnetic_order": "none"}, "notes_on_the_results": {"notes": ["Every transition is moved up by 0.65 eV, which makes the least direct gap 4.07 eV, as in HSE06. That is also its band gap.", "The transition across r²SCAN's least direct gap, at the zone-boundary point k = (0.5, 0.5, 0), is allowed: its Kane energy 2|p|²/m is 2.37 eV, as a mean over polarisations (3.6 across c and 0.00 along c). Another strong transition lies only 0.08 eV higher, and isn't counted.", "Some polarisation reaches 1 per μm at 4.07 eV, and at 4.30 eV all of them do, a spread of 0.23 eV. By axis, it is first reached at 4.07 eV across c and 4.30 eV along c.", "Up to 11 eV, the mean ε₂, smoothed by 0.1 eV, has peaks of 2.9 at 6.3 eV, 2.1 at 8.4 eV and 1.4 at 10.0 eV.", "Spin–orbit coupling, which is left out, narrows the least direct gap by 0.99 eV, and may move the onsets by as much. A solar cell's efficiency could be far from this one."]}, "run_times": {"this_property": ["HSE06 single point with band energies (17 atoms, 25 k-points, bands at 5 k-points): 29 s on 16 vCPUs (Intel Xeon Platinum 8488C).", "r²SCAN single point with independent-particle optics (17 atoms, 49 k-points, 148 bands, k·p interpolation between the k-points): 53 s on 4 vCPUs (Intel Xeon).", "r²SCAN single point with independent-particle optics (17 atoms, 49 k-points, 1 k-point for the optics, 34 empty bands): 25 s on 4 vCPUs (Intel Xeon).", "Together these used 13 vCPU-minutes."]}}